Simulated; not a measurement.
{"formula": "SrZn3(CO3)4", "space_group": "R32", "property": "lattice thermal conductivity", "of": {"temperature_K": 300}, "method": {"name": "harmonic phonons by finite displacements in r²SCAN", "program": "Our DFT code for the forces and phonopy 4.13 for the interpolation, with our own scripts for the force constants and sums", "known_error": "In our tests of r²SCAN, 11 of 136 crystals with a measured structure had an imaginary mode, and in 7 crystals whose lowest mode was at 20i to 73i cm⁻¹, VASP's lay within 9 cm⁻¹ of it."}, "notes": ["The remaining notes are on the crystal's structure and ground state.", "The gap in r²SCAN is typically 20 to 30% too narrow, by our tests."], "caution": "Some of these results are doubtful; see the notes after them.", "structure": {"cell": {"a": 9.602, "c": 7.932}, "sites": [["Sr", "3a", 0, 0, 0], ["Zn", "9d", 0.5419, 0, 0], ["C", "3b", 0, 0, 0.5], ["C", "9e", 0.4543, 0, 0.5], ["O", "9e", 0.5895, 0, 0.5], ["O", "9e", 0.8657, 0, 0.5], ["O", "18f", 0.0096, 0.2099, 0.1882]], "relaxed_in": "r²SCAN", "starting_structure": "a calculated one from the Alexandria database"}, "values": {"conductivity_W_per_m_K": null}, "ground_state": {"method": "r²SCAN", "program": "our DFT code", "energy_above_hull_meV_per_atom": 29, "magnetic_order": "none"}, "notes_on_the_results": {"notes": ["No conductivity was calculated, since the Boltzmann equation needs every phonon to be real.", "There are imaginary modes at 1 of the 4 wavevectors that were calculated. The lowest calculated mode is 46i cm⁻¹ at Γ. It has 53% of its kinetic energy on O, 30% on Sr and 15% on Zn. O moves furthest. So the crystal would distort at 0 K, unless zero-point motion prevents it. Heat can make such a structure stable, which harmonic phonons can't show."]}, "run_times": {"this_property": ["Our DFT code, r²SCAN single point, 27 runs (20 atoms, 4×4×4 k-mesh): 16 to 23 s each on 4 vCPUs (AMD EPYC), summing to 9.3 min.", "Our DFT code, r²SCAN single point, 75 runs (40 atoms, 32 k-points): 12 to 18 s each on 16 vCPUs, summing to 19 min.", "Our DFT code, r²SCAN DFPT permittivity and Born charges with their ground state (20 atoms, 54 k-points, further k-points of its own for the field's response): 13 s on 16 vCPUs (AMD EPYC).", "phonopy, phonon spectrum and thermal properties from given force constants (20 atoms): 4 s on 4 vCPUs (AMD EPYC).", "phonopy, phonon density of states from given force constants (20 atoms): 2 s on 4 vCPUs (AMD EPYC).", "Together these used 5.7 vCPU-hours."]}}